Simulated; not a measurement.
{"material": "amorphous SiO₂/largely crystalline HfO₂ with an oxide layer of 75% Al and 25% P", "family": "dipole layers between amorphous silica and largely crystalline hafnia", "design": {"dopant": "Al", "codopant": "P", "share": 25}, "added_cations_1e14_per_cm2": {"Al": 5.44, "P": 1.81}, "method": "Learned potentials made this structure. NEP89 quenched the two films, and PET-MAD relaxed them, and then, with every mass set to 25 u, melted the middle of the stack at 5000 K, held it at 3200 K for 4.5 ps, cooled it to 1400 K in 9 ps and then to 100 K, and relaxed it. r²SCAN at 500 eV (PAW, Γ point, dipole correction) then relaxed it for up to 12 steps, towards 0.12 eV/Å. Atoms tagged 0 stayed where the potentials put them, and those tagged 2 moved as one body. The undoped stacks' and crystalline oxides' values were calculated beforehand in the DFT code, with the same PAW files. A threshold shift is the vacuum step of a blank, which is the same stack with a layer of HfO₂, less this stack's. In trials with P alone, no chain of bonds joined the silica to the hafnia in 3 of 16 cells. The shift of such a cell is that of two separate faces with the oxide between them, and not of a bonded gate stack.", "check_against_measurements": "This method missed its check: for six elements, differences between mean shifts were 0.32 V off, where 0.25 was allowed and predicting no change gives 0.44. That supports a large change's direction, and not its size. The other quantities are unchecked. Measured with Al alone, in other stacks: +40 mV for each 10¹⁴/cm² (Suarez-Segovia et al., IEEE Electron Device Letters), and +0.12 V for 0.56 nm of its oxide (Zheng et al., IEEE Transactions on Electron Devices, 2022). No measured shift was compared for P.", "limits": "There is no silicon channel, gate metal or fixed charge, and the layer was put at the interface by hand. The potentials have no explicit long-range electrostatics. PET-MAD's energies favour large dipoles more than r²SCAN's do, so it probably exaggerates differences between layers. The slab's free faces can set its gap. The melt's height is fixed by an assumed volume for each oxide, which the added thickness mostly repeats.", "note": "This is one small glass. Its step scatters from glass to glass by 0.6 to 1.2 V, depending on the layer, so only the mean of many is a prediction. A state's shares are as the DFT code divides it among the atoms, and another division would give other shares.", "zero_of_the_shifts": "The blank only adds HfO₂ to HfO₂, which should shift nothing, yet its vacuum step lies 0.26 ± 0.05 V from that of the stack with no layer, for an unknown cause. So the zero of these shifts is unsure by about that much, and those from the blank were mostly more negative than the measured ones.", "threshold_shift_of_all_cells_V": {"mean": 0.041, "standard_error": 0.094, "cells": 127, "mean_from_the_stack_with_no_layer": 0.302}, "r2SCAN": {"vacuum_step_hafnia_less_silica_eV": -2.874, "slab_gap_eV": 1.732, "highest_filled_state_shares": {"O": 0.93, "Si": 0.07, "Hf": 0.0, "P": 0.0, "Al": 0.0}, "lowest_empty_state_shares": {"O": 0.39, "Si": 0.0, "Hf": 0.61, "P": 0.0, "Al": 0.0}, "threshold_shift_V": 2.327, "largest_force_left_eV_per_angstrom": 0.762, "dopants": {"Al": {"effective_coordination_number": 4.21, "oxygen_bond_angstrom": 1.793, "share_of_its_oxygens_on_Si": 0.4, "share_of_its_oxygens_on_Hf": 0.5}, "P": {"effective_coordination_number": 3.98, "oxygen_bond_angstrom": 1.545, "share_of_its_oxygens_on_Si": 0.5, "share_of_its_oxygens_on_Hf": 0.12}}, "Si_O_Si_bridges": 42, "oxygens_on_one_Si": 13, "O_O_bonds": 0}, "structure_from_the_learned_potentials": {"cell_angstrom": [10.5, 10.5, 29.0], "elements": "O O Si Si O O O O O Si O O O Si Si Si O O Si O Si O O Si O Si O Si O O O O O O O Si Si O Si O Si Si Si O O O Si Si O Si O O O O Si O O Si O O O O O O Si O O O O O Si O Hf O O O O Hf Hf Hf O O O O O Hf O Hf O Hf O O O O Hf Hf O O Hf O O O Hf Hf Hf O O O O Hf O O Hf O O Hf Hf O O O O O O O O Hf O Hf O O O O Hf O O O Hf Hf O Hf O O Hf O O P Al O O O O O Al O O O Al O O O O O Al Al Al P", "tags": "0101110001010011111010110011101101100000001000010100000110111011010100112212122211112121211122221212111212221122211211221221111211121221222112121111111111111111111111", "positions_angstrom": [[4.548, 9.423, 6.307], [9.944, 3.515, 9.325], [1.286, 8.733, 8.916], [0.782, 2.698, 9.666], [2.223, 9.483, 15.065], [3.375, 0.638, 10.472], [8.358, 1.677, 8.477], [8.595, 7.397, 7.77], [8.01, 4.345, 7.582], [4.802, 6.488, 10.237], [7.079, 8.586, 5.817], [0.94, 1.702, 10.948], [4.397, 6.359, 8.694], [4.321, 5.8, 7.197], [5.23, 8.334, 12.304], [3.027, 10.188, 13.836], [8.894, 8.54, 10.532], [8.19, 5.077, 12.084], [9.155, 5.933, 13.006], [0.946, 1.65, 8.459], [9.324, 7.378, 9.286], [2.76, 8.645, 8.228], [5.86, 1.205, 9.69], [1.404, 5.206, 16.65], [8.089, 6.135, 5.591], [7.242, 4.876, 6.238], [6.737, 8.954, 12.147], [4.344, 1.742, 9.79], [3.869, 0.944, 14.375], [6.336, 0.711, 5.335], [4.651, 7.997, 10.817], [3.661, 5.598, 10.99], [6.229, 2.314, 7.374], [5.292, 6.979, 13.182], [2.13, 4.008, 12.255], [0.662, 1.818, 6.848], [0.393, 9.435, 6.241], [3.767, 2.085, 8.309], [6.037, 2.273, 5.777], [2.039, 2.406, 6.272], [8.977, 3.139, 8.046], [6.831, 1.205, 8.375], [1.894, 0.372, 11.088], [0.237, 0.528, 5.942], [6.647, 10.227, 7.754], [4.456, 2.57, 5.636], [3.451, 2.866, 6.891], [8.348, 8.812, 12.095], [1.895, 8.942, 5.799], [3.039, 4.134, 10.878], [9.952, 2.892, 6.763], [6.951, 3.549, 5.265], [3.434, 4.455, 7.174], [9.718, 8.455, 5.648], [8.378, 7.651, 6.183], [4.22, 3.051, 10.766], [1.945, 3.84, 9.736], [3.227, 8.516, 6.654], [8.836, 10.191, 13.067], [0.315, 5.802, 12.732], [1.962, 0.071, 12.67], [3.613, 6.975, 6.327], [7.33, 3.661, 9.961], [6.311, 6.056, 10.522], [6.135, 9.835, 6.256], [8.839, 5.991, 9.879], [0.512, 7.299, 9.092], [8.866, 7.528, 12.982], [0.296, 9.447, 7.854], [5.799, 5.492, 6.631], [7.631, 5.076, 10.522], [1.325, 9.567, 10.299], [1.472, 0.013, 22.205], [5.307, 8.768, 21.726], [3.624, 9.206, 17.604], [0.103, 0.017, 23.678], [7.564, 7.058, 16.27], [9.309, 1.763, 23.305], [1.471, 7.013, 22.204], [9.309, 8.762, 23.308], [1.67, 5.198, 18.301], [8.148, 3.563, 16.292], [3.736, 10.394, 19.956], [6.167, 8.719, 17.922], [5.352, 7.016, 23.684], [7.668, 7.248, 18.254], [8.164, 0.013, 23.734], [5.209, 5.234, 19.554], [2.584, 1.763, 21.922], [0.194, 5.312, 19.654], [1.266, 3.485, 20.11], [5.431, 2.818, 15.642], [0.104, 7.016, 23.679], [8.163, 3.514, 23.732], [4.056, 8.762, 23.309], [6.72, 7.014, 22.21], [6.612, 7.023, 20.015], [0.056, 5.269, 21.721], [2.427, 0.13, 18.459], [7.832, 1.764, 21.922], [8.708, 9.103, 18.488], [8.916, 1.399, 18.367], [7.759, 3.236, 18.267], [1.471, 3.514, 22.205], [4.944, 8.727, 19.668], [8.163, 7.012, 23.735], [5.352, 0.015, 23.683], [7.832, 5.264, 21.921], [6.482, 1.68, 18.03], [5.186, 1.662, 19.641], [7.834, 8.763, 21.922], [5.352, 3.515, 23.684], [4.056, 5.263, 23.31], [4.471, 4.432, 17.85], [9.333, 3.739, 19.437], [4.056, 1.762, 23.311], [7.556, 0.022, 17.46], [9.487, 6.73, 18.91], [0.057, 8.768, 21.722], [5.306, 5.268, 21.727], [1.156, 7.083, 20.134], [0.103, 3.515, 23.677], [2.911, 3.514, 23.732], [4.071, 7.74, 15.683], [0.884, 0.0, 19.96], [10.414, 1.922, 19.59], [3.982, 3.517, 20.067], [6.721, 0.012, 22.211], [6.341, 10.468, 20.046], [6.537, 3.432, 19.986], [5.862, 10.386, 16.087], [2.912, 0.013, 23.733], [7.13, 5.254, 15.746], [0.056, 1.768, 21.72], [2.585, 8.764, 21.918], [3.777, 1.668, 18.124], [9.308, 5.263, 23.307], [6.72, 3.514, 22.21], [5.305, 1.769, 21.726], [2.74, 3.403, 18.524], [6.951, 5.222, 17.97], [2.91, 7.013, 23.732], [0.037, 8.598, 19.388], [2.584, 5.264, 21.92], [4.17, 9.254, 13.102], [8.395, 0.729, 14.217], [4.344, 4.017, 16.129], [2.584, 5.77, 13.898], [1.179, 9.021, 17.808], [6.937, 1.104, 13.938], [8.804, 5.199, 14.46], [8.479, 0.055, 15.644], [5.463, 1.242, 14.958], [2.581, 4.08, 16.295], [10.471, 4.49, 16.558], [5.148, 5.338, 15.262], [9.672, 3.652, 15.156], [4.138, 6.926, 19.488], [0.747, 3.93, 14.236], [1.289, 1.853, 18.154], [9.283, 1.988, 14.304], [1.582, 6.73, 16.223], [2.338, 8.316, 16.376], [4.16, 6.537, 14.39], [5.009, 8.949, 16.535], [1.459, 4.892, 13.318]]}, "structure_after_r2SCAN": {"cell_angstrom": [10.5, 10.5, 29.0], "elements": "O O Si Si O O O O O Si O O O Si Si Si O O Si O Si O O Si O Si O Si O O O O O O O Si Si O Si O Si Si Si O O O Si Si O Si O O O O Si O O Si O O O O O O Si O O O O O Si O Hf O O O O Hf Hf Hf O O O O O Hf O Hf O Hf O O O O Hf Hf O O Hf O O O Hf Hf Hf O O O O Hf O O Hf O O Hf Hf O O O O O O O O Hf O Hf O O O O Hf O O O Hf Hf O Hf O O Hf O O P Al O O O O O Al O O O Al O O O O O Al Al Al P", "tags": "0101110001010011111010110011101101100000001000010100000110111011010100112212122211112121211122221212111212221122211211221221111211121221222112121111111111111111111111", "positions_angstrom": [[4.548, 9.423, 6.307], [9.935, 3.471, 9.361], [1.286, 8.733, 8.916], [0.781, 2.663, 9.681], [2.586, 9.332, 15.086], [3.399, 0.556, 10.432], [8.358, 1.677, 8.477], [8.595, 7.397, 7.77], [8.01, 4.345, 7.582], [4.849, 6.473, 10.206], [7.079, 8.586, 5.817], [0.999, 1.658, 10.964], [4.397, 6.359, 8.694], [4.321, 5.8, 7.197], [5.395, 8.311, 12.196], [3.238, 10.134, 13.797], [8.977, 8.426, 10.456], [8.07, 4.903, 11.989], [9.105, 5.702, 12.857], [0.946, 1.65, 8.459], [9.346, 7.281, 9.245], [2.76, 8.645, 8.228], [5.867, 1.149, 9.69], [1.517, 4.597, 16.105], [8.089, 6.135, 5.591], [7.242, 4.876, 6.238], [6.885, 8.933, 12.036], [4.356, 1.677, 9.762], [4.068, 0.941, 14.294], [6.336, 0.711, 5.335], [4.668, 7.987, 10.779], [3.769, 5.502, 10.982], [6.229, 2.314, 7.374], [5.531, 6.916, 12.979], [2.165, 3.901, 12.23], [0.662, 1.818, 6.848], [0.393, 9.435, 6.241], [3.767, 2.085, 8.309], [6.037, 2.273, 5.777], [2.039, 2.406, 6.272], [8.977, 3.139, 8.046], [6.831, 1.205, 8.375], [1.942, 0.315, 11.093], [0.237, 0.528, 5.942], [6.647, 10.227, 7.754], [4.456, 2.57, 5.636], [3.451, 2.866, 6.891], [8.473, 8.634, 11.993], [1.895, 8.942, 5.799], [3.085, 4.062, 10.829], [9.952, 2.892, 6.763], [6.951, 3.549, 5.265], [3.434, 4.455, 7.174], [9.718, 8.455, 5.648], [8.378, 7.651, 6.183], [4.222, 2.947, 10.789], [1.948, 3.82, 9.727], [3.227, 8.516, 6.654], [9.122, 9.952, 12.876], [0.242, 5.567, 12.434], [2.107, -0.021, 12.68], [3.613, 6.975, 6.327], [7.196, 3.607, 9.862], [6.376, 6.105, 10.429], [6.135, 9.835, 6.256], [8.866, 5.89, 9.853], [0.512, 7.299, 9.092], [8.873, 7.304, 12.894], [0.296, 9.447, 7.854], [5.799, 5.492, 6.631], [7.584, 4.992, 10.398], [1.322, 9.526, 10.326], [1.597, -0.627, 21.658], [5.432, 8.127, 21.179], [3.876, 8.569, 17.286], [0.228, -0.624, 23.131], [7.371, 6.37, 15.79], [9.434, 1.122, 22.758], [1.596, 6.373, 21.657], [9.434, 8.121, 22.761], [1.95, 4.64, 17.787], [8.287, 3.013, 15.919], [3.87, 9.862, 19.451], [6.34, 8.15, 17.418], [5.477, 6.376, 23.137], [7.774, 6.617, 17.715], [8.288, -0.628, 23.186], [5.32, 4.629, 19.004], [2.708, 1.123, 21.374], [0.349, 4.667, 18.994], [1.422, 2.86, 19.555], [5.835, 2.581, 15.331], [0.229, 6.375, 23.131], [8.288, 2.873, 23.185], [4.181, 8.121, 22.762], [6.845, 6.373, 21.663], [6.742, 6.413, 19.476], [0.181, 4.628, 21.174], [2.562, -0.467, 17.905], [7.956, 1.123, 21.374], [8.856, 8.462, 18.008], [8.992, 0.775, 18.024], [7.896, 2.655, 17.877], [1.596, 2.873, 21.657], [5.056, 8.126, 19.119], [8.288, 6.372, 23.188], [5.477, -0.626, 23.135], [7.957, 4.624, 21.374], [6.587, 1.134, 17.54], [5.264, 1.054, 19.106], [7.959, 8.122, 21.375], [5.477, 2.874, 23.137], [4.18, 4.622, 22.763], [4.54, 3.926, 17.293], [9.462, 3.093, 19.043], [4.181, 1.121, 22.764], [7.669, -0.56, 17.142], [9.619, 6.105, 18.328], [0.182, 8.127, 21.174], [5.43, 4.627, 21.18], [1.26, 6.426, 19.601], [0.228, 2.874, 23.129], [3.036, 2.874, 23.185], [4.157, 7.24, 15.312], [1.048, -0.629, 19.44], [10.568, 1.294, 19.081], [4.124, 2.867, 19.493], [6.846, -0.628, 21.663], [6.512, 9.846, 19.461], [6.648, 2.822, 19.517], [6.036, 9.894, 15.641], [3.036, -0.628, 23.186], [7.035, 4.508, 15.286], [0.181, 1.128, 21.172], [2.71, 8.123, 21.371], [3.917, 1.061, 17.535], [9.433, 4.622, 22.759], [6.845, 2.873, 21.663], [5.43, 1.128, 21.179], [2.849, 2.786, 17.968], [7.02, 4.581, 17.546], [3.035, 6.372, 23.184], [0.166, 7.954, 18.882], [2.709, 4.623, 21.372], [4.423, 9.248, 13.088], [8.697, 0.47, 14.015], [4.379, 3.473, 15.579], [2.576, 6.013, 13.384], [1.362, 8.376, 17.346], [7.264, 0.922, 13.732], [8.902, 4.785, 14.244], [8.725, -0.263, 15.391], [5.774, 0.929, 14.717], [2.652, 3.369, 15.812], [10.571, 3.891, 16.51], [5.035, 4.772, 14.591], [9.792, 3.308, 14.966], [4.262, 6.32, 19.036], [0.963, 4.253, 14.357], [1.4, 1.225, 17.61], [9.67, 1.68, 14.071], [1.721, 6.165, 15.814], [2.51, 7.741, 16.007], [4.292, 6.206, 13.916], [5.179, 8.437, 16.059], [1.507, 4.977, 13.093]]}, "run_times": ["melt and quench of 2 cells with the learned potential PET-MAD, 64 runs (166 atoms): 2,057 to 5,194 s each on 4 vCPUs (AMD EPYC, Intel Xeon).", "r²SCAN relaxation, 127 runs (166 atoms): 99 to 726 s each on 16 vCPUs (AMD EPYC, Intel Xeon).", "HSE06 single point, 4 runs (166 atoms): 439 to 823 s each on 16 vCPUs (AMD EPYC, Intel Xeon)."]}